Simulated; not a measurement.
{"formula": "LiInNpCl6", "space_group": "P-31c", "property": "effective masses", "method": {"name": "r²SCAN+rVV10 without spin–orbit coupling or phonons, as the bare bands' conductivity masses, averaged over each edge's carriers at 300 K", "program": "The DFT code and BoltzTraP2 26.3.1", "known_error": "We have no test on magnets or on bands as narrow as its electrons', whose masses depend strongly on the functional, and whose real carriers often hop as small polarons."}, "notes": ["A carrier's mass is the harmonic mean over directions.", "The distance to the next band is the least at one k-point, among the states within 0.1 eV of the edge.", "A density-of-states mass is that of one band with both spins which would hold as many carriers.", "The moments are held in their order, which a real crystal may have lost at 300 K. Another order, even of nearly the same energy, can halve or double a heavy mass.", "In reality an actinide's 5f bands are much changed by spin–orbit coupling and by correlation, which are left out, so the figures for any edge that is made of them are only a rough guide.", "The remaining notes are on the crystal's structure and ground state.", "A partly filled 5f shell has several states in r²SCAN, and a calculation can end in one that is up to 0.1 eV per atom above the lowest, with another gap and another ranking of the magnetic orders.", "The ground state's moments on neptunium are the spins alone, without the orbital moments that spin–orbit coupling brings. The real moments on neptunium, and their order, may be quite different, or they may vanish.", "r²SCAN puts the filled 5f levels of neptunium too high and the empty ones too low, so the real gap may be much wider than r²SCAN's, as it was by 1.5 to 2 eV in our tests of three dioxides.", "r²SCAN+rVV10 can choose the wrong magnetic order, or give one to a crystal that really has none."], "caution": "Some of these results are doubtful; see the notes after them.", "structure": {"cell": {"a": 6.688, "c": 13.453}, "sites": [["Li", "2c", "1/3", "2/3", 0.25], ["In", "2b", 0, 0, 0], ["Np", "2d", "2/3", "1/3", 0.25], ["Cl", "12i", -0.005, 0.3646, 0.6397]], "relaxed_in": "r²SCAN+rVV10", "starting_structure": "a calculated one from the Alexandria database"}, "values": {"electron_mass_mₑ": 24, "electron_masses_by_direction_mₑ": {"in the ab plane": 23, "along c": 29}, "electron_density_of_states_mass_mₑ": 16, "effective_density_of_conduction_states_at_300_K_per_cm3": 1.6e+21, "conduction_bottom_at": "M", "distance_to_the_next_conduction_band_of_its_spin_eV": 0.0, "distance_to_the_conduction_bottom_of_the_other_spin_eV": 0.54, "hole_mass_mₑ": 1.4, "hole_masses_by_direction_mₑ": {"in the ab plane": 1.8, "along c": 0.92}, "hole_density_of_states_mass_mₑ": 1.0, "effective_density_of_valence_states_at_300_K_per_cm3": 2.5e+19, "valence_top_at": "Γ", "distance_to_the_next_valence_band_of_its_spin_eV": 0.12, "distance_to_the_valence_top_of_the_other_spin_eV": 0.05}, "ground_state": {"method": "r²SCAN+rVV10", "program": "dft", "energy_above_hull_meV_per_atom": 121, "magnetic_order": "ferromagnetic", "kind_of_order_is_decided_in_this_method": false}, "notes_on_the_results": {"notes": ["The gap of these bands, 1.13 eV, is well under HSE06's, 2.00, so their edges may be other states than the real ones, or have other shapes.", "The remaining notes are on the crystal's structure and ground state.", "The magnetic order is undecided, since the lowest states are too close to rank with confidence.", "The gap depends on the order: in r²SCAN+rVV10 and on the same k-points, another state, with opposed spins and no net moment, has a gap that is 0.05 eV wider."]}, "run_times": {"this_property": ["r²SCAN+rVV10 single point with band energies, 6 runs (18 atoms, 75 k-points, spin-polarised): from 21 s (bands at 17 k-points) to 3.0 min (bands at 320 k-points) on 16 vCPUs, summing to 6.9 min.", "BoltzTraP2, band interpolation and Boltzmann transport (18 atoms, 12 bands, 294 irreducible k-points): 13 s on 4 vCPUs (Intel Xeon).", "Together these used 1.9 vCPU-hours."]}}